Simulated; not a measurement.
{"formula": "Ba5Bi3F", "space_group": "I4/mcm", "property": "Raman spectrum", "method": {"name": "harmonic modes at Γ, from force constants by displacements in r²SCAN+rVV10, and Born charges and Raman tensors by perturbation theory in r²SCAN, with Placzek's formula for a powder's areas at 532 nm and 300 K, off resonance", "program": "The DFT code, with our own scripts for the modes, their symmetries and their areas", "known_error": "In our tests on 40 insulators, half of 110 measured Raman lines were met within 1.4%, and nine in ten within 7%; the line of largest area was the one that is measured strongest in 8 of 10 crystals (whose spectra we took from memory), and no efficiency was set against a measured one."}, "notes": ["Strongest means of largest area. Widths aren't calculated, and a narrow line may stand taller.", "Only a few kinds of bond are examined in naming a mode's motion, so it may also stretch others.", "The vibrations are calculated without spin–orbit coupling, which can shift them with such heavy atoms.", "The remaining notes are on the crystal's structure and ground state.", "The ground state's two gaps alone don't show whether spin–orbit coupling has inverted the bands.", "Without spin–orbit coupling, the gap in r²SCAN+rVV10 of a compound of Pb, Bi or Po can be far wider than the real one, as it is in PbTe and Bi₂Te₃.", "With spin–orbit coupling a gap in r²SCAN+rVV10 is usually too narrow, unless the bands are inverted, so it needn't be nearer the real one than the gap without."], "caution": "Some of these results are doubtful; see the notes after them.", "structure": {"cell": {"a": 9.54, "c": 15.502}, "sites": [["Ba", "4c", 0, 0, 0], ["Ba", "16l", 0.152, 0.652, 0.1434], ["Bi", "4a", 0, 0, 0.25], ["Bi", "8h", 0.3482, 0.8482, 0], ["F", "4b", 0, 0.5, 0.25]], "relaxed_in": "r²SCAN+rVV10", "starting_structure": "a calculated one from the Alexandria database"}, "values": {"lines_allowed_by_symmetry": 15, "strongest_line_cm-1": 70, "strongest_line_percent_of_area": 37, "strongest_line_efficiency_1e-9_per_cm_per_sr": 11000, "total_efficiency_1e-9_per_cm_per_sr": 31000, "lines": [{"frequency_cm-1": 34, "symmetry": "Eg", "area_percent_of_strongest": null, "kinetic_energy_and_motion": "Bi 56%, Ba 42%"}, {"frequency_cm-1": 46, "symmetry": "Eg", "area_percent_of_strongest": null, "kinetic_energy_and_motion": "Bi 78%, Ba 21%"}, {"frequency_cm-1": 50, "symmetry": "B1g", "area_percent_of_strongest": 17, "kinetic_energy_and_motion": "Ba 82%, Bi 18%"}, {"frequency_cm-1": 55, "symmetry": "Eg", "area_percent_of_strongest": 11, "kinetic_energy_and_motion": "Ba 76%, Bi 22%"}, {"frequency_cm-1": 58, "symmetry": "B2g", "area_percent_of_strongest": 24, "kinetic_energy_and_motion": "Ba 55%, Bi 43%"}, {"frequency_cm-1": 66, "symmetry": "Eg", "area_percent_of_strongest": 9, "kinetic_energy_and_motion": "Ba 92%"}, {"frequency_cm-1": 66, "symmetry": "B1g", "area_percent_of_strongest": 3, "kinetic_energy_and_motion": "Bi 82%, Ba 18%"}, {"frequency_cm-1": 70, "symmetry": "A1g", "area_percent_of_strongest": 100, "kinetic_energy_and_motion": "Bi 65%, Ba 35%"}, {"frequency_cm-1": 95, "symmetry": "Eg", "area_percent_of_strongest": "<1", "kinetic_energy_and_motion": "Ba 62%, Bi 36%"}, {"frequency_cm-1": 95, "symmetry": "A1g", "area_percent_of_strongest": 6, "kinetic_energy_and_motion": "Ba 70%, Bi 30%"}, {"frequency_cm-1": 97, "symmetry": "B2g", "area_percent_of_strongest": "<1", "kinetic_energy_and_motion": "Ba 82%, Bi 17%"}, {"frequency_cm-1": 105, "symmetry": "B2g", "area_percent_of_strongest": 3, "kinetic_energy_and_motion": "Ba 59%, Bi 39%"}, {"frequency_cm-1": 135, "symmetry": "A1g", "area_percent_of_strongest": 90, "kinetic_energy_and_motion": "Ba 95%"}, {"frequency_cm-1": 208, "symmetry": "Eg", "area_percent_of_strongest": 4, "kinetic_energy_and_motion": "F 94%; stretches Ba–F"}, {"frequency_cm-1": 236, "symmetry": "B2g", "area_percent_of_strongest": "<1", "kinetic_energy_and_motion": "F 96%; stretches Ba–F"}], "optical_modes_by_where_symmetry_allows_them": {"Raman": "3A1g + 2B1g + 4B2g + 6Eg", "infrared": "5A2u + 8Eu", "neither Raman nor infrared": "2A1u + 3A2g + 3B1u + B2u"}, "mean_electronic_permittivity": 10.11}, "ground_state": {"method": "r²SCAN+rVV10", "program": "dft", "energy_above_hull_meV_per_atom": 0, "magnetic_order": "none"}, "notes_on_the_results": {"notes": ["Its lines under 50 cm⁻¹ aren't counted among the strongest, in the shares or in the efficiencies. They lie close to the laser's own line, and their areas go nearly as the inverse square of an unsure frequency. As calculated, and in percent of the strongest line above 50 cm⁻¹, those areas are under 1 at 34 and 19 at 46 cm⁻¹.", "The line at 135 cm⁻¹ is 90% as strong as the strongest, so a small error could make them change places.", "In the vibration at 70 cm⁻¹, with the largest move of an atom taken as 0.1 Å, the first-order changes of length include +0.03 Å for Ba–F (2.63 Å long) and −0.03 to +0.05 Å for Ba–Bi (3.46 to 3.98 Å long, and changing most at 3.46).", "For the three strongest lines above 50 cm⁻¹, the sites with at least 15% of the kinetic energy are: Bi2 (65%) and Ba2 (35%) in the A1g line at 70 cm⁻¹; Ba2 (95%) in the A1g line at 135 cm⁻¹; Ba2 (55%) and Bi2 (43%) in the B2g line at 58 cm⁻¹. An element's sites are numbered in the structure's order.", "With a least direct gap of only 0.94 eV in r²SCAN+rVV10, the Raman strengths are rough, and in our test a gap of 1.2 eV gave ZnO the wrong strongest line. They grow fast as a gap narrows, so any error in the gap shows in them, and a laser of 2.33 eV that is near the real gap, or above it, gives other strengths, by resonance.", "A separate calculation of its harmonic spectrum, by frozen waves, found no imaginary mode at its own wavevectors."]}, "run_times": {"this_property": ["r²SCAN+rVV10 finite-difference Γ-point phonons with their ground state (18 atoms, 32 k-points): 2.3 min on 16 vCPUs (Intel Xeon).", "r²SCAN DFPT permittivity and Born charges with their ground state (18 atoms, 32 k-points, 686-point k-mesh for the density and further k-points of its own for the field's response): 5.5 min on 16 vCPUs (AMD EPYC).", "r²SCAN DFPT Raman tensors and χ⁽²⁾ with their ground state (18 atoms, 3×3×3 k-mesh, 5×5×5 k-mesh for the density and further k-points of its own for the field's response): 20 min on 16 vCPUs (Intel Xeon).", "Together these used 7.4 vCPU-hours."]}}